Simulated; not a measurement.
{"formula": "Ba2Cu2FeF11", "space_group": "P3_2", "property": "effective masses", "method": {"name": "r²SCAN+U without spin–orbit coupling or phonons, as the bare bands' conductivity masses, averaged over each edge's carriers at 300 K", "program": "The DFT code and BoltzTraP2 26.3.1"}, "notes": ["A carrier's mass is the harmonic mean over directions.", "The distance to the next band is the least at one k-point, among the states within 0.1 eV of the edge.", "The moments are held in their order, which a real crystal may have lost at 300 K. Another order, even of nearly the same energy, can halve or double a heavy mass.", "Values are capped at 50 mₑ. A heavier mass is only rough, and the interpolation's noise can make it far too light.", "These masses can depend strongly on the U, and with the same U two codes differed by a quarter in one of our tests. Real carriers in such a crystal may hop as small polarons, which are left out.", "The remaining notes are on the crystal's structure and ground state.", "r²SCAN+U can choose the wrong magnetic order, or give one to a crystal that really has none."], "caution": "Some of these results are doubtful; see the notes after them.", "structure": {"cell": {"a": 7.424, "c": 14.049}, "sites": [["Ba", "3a", -0.0014, 0.1649, 0], ["Ba", "3a", 0.5236, 0.2089, 0.8068], ["Cu", "3a", 0.0953, 0.4548, 0.7544], ["Cu", "3a", 0.3279, 0.3115, 0.5839], ["Fe", "3a", 0.167, 0.5082, 0.2683], ["F", "3a", 0.0277, 0.3931, 0.1517], ["F", "3a", 0.0493, 0.1755, 0.5438], ["F", "3a", 0.0595, 0.6107, 0.59], ["F", "3a", 0.0823, 0.7481, 0.0475], ["F", "3a", 0.2024, 0.5359, 0.9025], ["F", "3a", 0.2446, 0.0051, 0.6605], ["F", "3a", 0.2685, 0.5939, 0.3997], ["F", "3a", 0.3029, 0.1146, 0.1264], ["F", "3a", 0.4178, 0.3718, 0.9643], ["F", "3a", 0.4286, 0.3497, 0.4518], ["F", "3a", 0.5892, 0.1927, 0.2939]], "relaxed_in": "r²SCAN+U (U = 2.5 eV on Fe)", "starting_structure": "a guess, made by putting other elements into another crystal's structure, and relaxing or resizing it with learned potentials"}, "values": {"electron_mass_mₑ": "over 50", "electron_masses_by_direction_mₑ": {"in the ab plane": "over 50", "along c": "over 50"}, "electron_density_of_states_mass_mₑ": 29, "effective_density_of_conduction_states_at_300_K_per_cm3": 4e+21, "distance_to_the_next_conduction_band_of_its_spin_eV": 0.0, "hole_mass_mₑ": "over 50", "hole_masses_by_direction_mₑ": {"in the ab plane": "over 50", "along c": "over 50"}, "hole_density_of_states_mass_mₑ": 22, "effective_density_of_valence_states_at_300_K_per_cm3": 2.6e+21, "distance_to_the_next_valence_band_of_its_spin_eV": 0.0}, "ground_state": {"method": "r²SCAN+U", "program": "dft", "energy_above_hull_meV_per_atom": 1, "magnetic_order": "antiferromagnetic"}, "notes_on_the_results": {"notes": ["Electrons: 6300 mₑ in the ab plane and 3800 along c, with a harmonic mean of 5200. Their density-of-states mass, with all bands and valleys, is 29.2 mₑ. Three bands of one spin meet at the edge, to within 5 meV.", "Holes: 88 mₑ in the ab plane and 37000 along c, with a harmonic mean of 130. Their density-of-states mass, with all bands and valleys, is 22.1 mₑ. Two bands of one spin meet at the edge, to within 5 meV.", "The gap of these bands, 1.78 eV, is well under HSE06's, 4.84, but HSE06 can overstate the gaps of such compounds, so either may be the nearer.", "The magnetic cell is twice as large as the crystal's primitive cell. That folds the bands, so the next band can be the same one, brought from another wavevector.", "The interpolation failed our checks on a uniform k-mesh of 48 points, so these masses are from one of 972, with any finer points near the band edges.", "The remaining notes are on the crystal's structure and ground state.", "The crystal has moments on Cu, which has no U, and in our tests on such compounds the gap in r²SCAN+U was typically a third of HSE06's."], "on_the_method": {"known_error": "We have no test on magnets or on bands as narrow as its electrons' and holes', whose masses depend strongly on the functional and the U, and whose real carriers often hop as small polarons."}}, "run_times": {"this_property": ["r²SCAN+U single point with band energies, 39 runs (96 atoms, 36 k-points, spin-polarised): from 87 s (bands at 1 k-point) to 38 min (bands at 108 k-points) on 16 vCPUs, summing to 8.1 h.", "BoltzTraP2, band interpolation and Boltzmann transport, 4 runs (96 atoms, 24 bands): from 4 s (10 irreducible k-points) to 8 s (420 irreducible k-points) on 4 vCPUs, summing to 20 s.", "Together these used 129 vCPU-hours."]}}